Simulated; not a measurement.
{"material": "Li2AuSb", "space_group": "F-43m (216)", "method": "Plane-wave PAW DFT in our DFT code, on a perfect, fully ordered crystal, which may really be disordered, or stable only at another pressure or temperature. The main method, r²SCAN, relaxed it at 0 K within its space group, and searched its primitive cell for a lower electronic or magnetic state. Its Fermi surface is in r²SCAN, PBEsol, LAK (the meta-GGA of Lebeda, Aschebrock and Kümmel), HSE06 and r²SCAN with spin–orbit coupling, all from that structure and any moments, with no further search. Spin–orbit coupling is left out unless it's named. The interpolated bands were cut into sheets at a row of energies, for a thermal mean at 295 K, and Chambers's formula was summed over the electrons' semiclassical orbits on them, without magnetic breakdown. Except in any section on phonons, the scattering isn't calculated. Every state is assumed to have either the same mean free path λ or the same relaxation time, whose size then cancels from the weak-field Hall coefficient. The Hall tensors for assumed scattering in r²SCAN, PBEsol, LAK, HSE06 and r²SCAN with spin–orbit coupling, at 295 K, and any bands' parts of them, come instead from further runs, in which our own code summed the weak-field limit of Chambers's formula over the sheets' triangles, with no orbits. Those sheets were cut at the usual accuracy.", "definitions": "The Hall tensor R is that of E = (R B) × J, and is negative for electrons. Its mean is a third of its trace. The Hall density is 1/|eR|, from that mean, and counts the carriers only for a single round pocket. ρλ is the resistivity times an equal path, and its mean is that of the mean conductivity. The Hall mobility is the size of the mean R over the mean resistivity, so in an anisotropic metal it mixes directions. It's left out where the anisotropy is extreme, or puts it above the mobility for every choice of axes. The ballistic conductance is per area of the named plane. x lies along a, y in the plane of a and b, and z at right angles to both.", "tests": "Our tests, as shares of a Hall tensor's largest component (or of 0.5e-10 m³/C, if that is more), for assumed scattering: in the main method, finer meshes and sheets moved about 4,000 metals' tensors at 0 K by a median 0.3%, about one in 100 by over 10%, and the worst by 56%. Our own sum over the triangles stands in for the orbits where the usual sheets failed, where ρλ differs over tenfold between directions, or where the tensors at 0 and 295 K lie very far apart. In PBEsol, VASP with BoltzTraP2 repeated 131 cells of up to 8 atoms within a median 2.5% for equal paths and 5% for equal times, though a tenth were over about 20% off, and the worst 73%. The finer settings moved the mean transverse magnetoresistance at 100 T nm by a median 0.3% of itself and up to 20%, where it's over 0.001%. HSE06's k-mesh is twice as coarse as the others', and neither it nor the phonons' meshes were tested.", "lab_check": "Our Hall coefficients missed their lab check, which was fixed beforehand for equal paths. In 15 nonmagnetic compounds at room temperature, two of them silicides and none an aluminide, the main method's differed from the measured ones by a median 59%, with one sign wrong, and 5 of 14 elements' signs were wrong too. For equal times the compounds' differed by 57%, with no sign wrong. With the phonons' own scattering they differed by 39%, with no sign wrong, in the 14 that gave a value. Most of the measurements are of films or were read off figures, and three doubtful ones were left out. Other studies of three of our worst misses, which we looked for only afterwards, differ from those used by up to tenfold and lie nearer to ours, so these figures may overstate our errors up to twofold.", "series": ["Crystals in F-43m with 1+1 Li, 1 Sb and 1 X in the primitive cell: Hall coefficients", "Crystals in F-43m with 1 Au, 1+1 Li and 1 X in the primitive cell: Hall coefficients"], "doubts": ["Some of these results are doubtful; see the notes after them."], "with_the_phonons'_scattering": {"method": "The linearised Boltzmann equation was solved at 295 K, at each functional's own 0 K lattice and without spin–orbit coupling, with harmonic phonons and their couplings from density-functional perturbation theory. It leaves out thermal expansion, anharmonicity, defects and all other scattering. The mean free path is ρλ over the resistivity, averaged over three axes.", "no_result": {"r²SCAN": "Its harmonic phonons have imaginary modes, of up to 3i meV, beside which the scattering has no converged value.", "PBEsol": "Its harmonic phonons have imaginary modes, of up to 2.6i meV, beside which the scattering has no converged value.", "RPBE": "Its harmonic phonons have imaginary modes, of up to 3.4i meV, beside which the scattering has no converged value."}}, "Hall_coefficient_at_295_K_for_assumed_scattering_1e-10_m3_C": {"r²SCAN": {"equal_mean_free_paths": -43.8, "equal_relaxation_times": -8.03}, "PBEsol": {"equal_mean_free_paths": -16.8, "equal_relaxation_times": -7.99}, "LAK": {"equal_mean_free_paths": -47.1, "equal_relaxation_times": 4.61}, "HSE06": {"equal_mean_free_paths": -124.0, "equal_relaxation_times": 4.5}, "r²SCAN with spin–orbit coupling": {"equal_mean_free_paths": -95.1, "equal_relaxation_times": -73.4}}, "its_mean_for_equal_paths": {"sign": "All 5 methods with a value have it negative, though they share that assumption.", "range_across_methods_1e-10_m3_C": 107.0, "as_percent_of_their_mean_size": 160.0, "equal_times_give_the_opposite_sign_in": ["LAK", "HSE06"]}, "from_that_mean": {"r²SCAN": {"sign": "as of electrons", "Hall_density_1e22_per_cm3": 0.142, "Hall_density_per_atom": 0.025, "Hall_mobility_for_each_nm_of_path_cm2_V_s": 3.64}, "PBEsol": {"sign": "as of electrons", "Hall_density_1e22_per_cm3": 0.371, "Hall_density_per_atom": 0.0652, "Hall_mobility_for_each_nm_of_path_cm2_V_s": 2.91}, "r²SCAN with spin–orbit coupling": {"sign": "as of electrons", "Hall_density_1e22_per_cm3": 0.0656, "Hall_density_per_atom": 0.0116, "Hall_mobility_for_each_nm_of_path_cm2_V_s": 7.49}}, "by_band_in_r²SCAN_for_equal_paths": {"about": "The bands near the Fermi level, upwards in energy, but for those with next to no part. Two that a screw axis sticks together on a face of the zone count as one.", "bands": [{"percent_of_the_conductivity": 8.7, "part_of_the_mean_Hall_coefficient_1e-10_m3_C": 21.1}, {"percent_of_the_conductivity": 38.7, "part_of_the_mean_Hall_coefficient_1e-10_m3_C": 61.0}, {"percent_of_the_conductivity": 52.6, "part_of_the_mean_Hall_coefficient_1e-10_m3_C": -126.0}]}, "magnetoresistance": {"about": "The rise of the resistivity in a field, in % and to no finer than 0.001, for equal paths. It depends only on the field times the path. A mean is over fields and currents along x, y and z. These values have no lab check.", "transverse_mean": {"r²SCAN": {"100 T nm": 6.7, "1000 T nm": 270.0}, "PBEsol": {"100 T nm": 4.3, "1000 T nm": 160.0}, "LAK": {"100 T nm": 7.3, "1000 T nm": 290.0}, "HSE06": {"100 T nm": 15.0, "1000 T nm": 520.0}, "r²SCAN with spin–orbit coupling": {"100 T nm": 5.2, "1000 T nm": 210.0}}, "longitudinal_mean": {"r²SCAN": {"100 T nm": 6.2, "1000 T nm": 150.0}, "PBEsol": {"100 T nm": 4.4, "1000 T nm": 110.0}, "LAK": {"100 T nm": 6.6, "1000 T nm": 150.0}, "HSE06": {"100 T nm": 13.0, "1000 T nm": 180.0}, "r²SCAN with spin–orbit coupling": {"100 T nm": 4.6, "1000 T nm": 120.0}}}, "Fermi_surface": {"r²SCAN": {"rho_lambda_1e-16_ohm_m2": 120.0, "mean_speed_1e5_m_s": 5.75, "ballistic_conductance_1e15_S_m2": {"(001)": 0.0643, "(110)": 0.0623, "(111)": 0.0597}}, "PBEsol": {"rho_lambda_1e-16_ohm_m2": 58.0, "mean_speed_1e5_m_s": 7.48, "ballistic_conductance_1e15_S_m2": {"(001)": 0.135, "(110)": 0.128, "(111)": 0.124}}, "LAK": {"rho_lambda_1e-16_ohm_m2": 135.0, "mean_speed_1e5_m_s": 5.72, "ballistic_conductance_1e15_S_m2": {"(001)": 0.0574, "(110)": 0.0558, "(111)": 0.0534}}, "HSE06": {"rho_lambda_1e-16_ohm_m2": 476.0, "mean_speed_1e5_m_s": 4.21, "ballistic_conductance_1e15_S_m2": {"(001)": 0.0161, "(110)": 0.0158, "(111)": 0.0151}}, "r²SCAN with spin–orbit coupling": {"rho_lambda_1e-16_ohm_m2": 127.0, "mean_speed_1e5_m_s": 5.78, "ballistic_conductance_1e15_S_m2": {"(001)": 0.0595, "(110)": 0.0594, "(111)": 0.0573}}}, "at_0_K": {"Hall_coefficient_1e-10_m3_C": {"r²SCAN": {"equal_mean_free_paths": -49.7, "equal_relaxation_times": -8.89}, "PBEsol": {"equal_mean_free_paths": -17.2, "equal_relaxation_times": -8.62}, "LAK": {"equal_mean_free_paths": -56.0, "equal_relaxation_times": 4.83}, "HSE06": {"equal_mean_free_paths": -588.0, "equal_relaxation_times": 85.8}, "r²SCAN with spin–orbit coupling": {"equal_mean_free_paths": -104.0, "equal_relaxation_times": -80.6}}, "largest_change_of_a_component_with_finer_meshes_and_sheets_in_r²SCAN": {"equal_mean_free_paths": {"1e-10_m3_C": 0.076, "percent_of_the_largest_component": 0.2}, "equal_relaxation_times": {"1e-10_m3_C": 0.19, "percent_of_the_largest_component": 2.2}}}, "copper_calculated_likewise": {"Hall_coefficient_at_295_K_1e-10_m3_C": {"with_the_phonons'_scattering": {"r²SCAN": -0.399, "PBEsol": -0.389, "RPBE": -0.477}, "equal_mean_free_paths": {"r²SCAN": -0.357, "PBEsol": -0.358, "LAK": -0.35, "HSE06": -0.375}, "equal_relaxation_times": {"r²SCAN": -0.452, "PBEsol": -0.453, "LAK": -0.444, "HSE06": -0.472}}, "transverse_magnetoresistance_at_100_T_nm_percent": {"r²SCAN": 0.027, "PBEsol": 0.027, "LAK": 0.027, "HSE06": 0.028}}, "structure_in_r²SCAN": {"conventional_cell": {"lengths_A": [6.5539, 6.5539, 6.5539], "angles_deg": [90.0, 90.0, 90.0]}, "primitive_vectors_A": [[0.0, 3.277, 3.277], [3.277, 0.0, 3.277], [3.277, 3.277, 0.0]], "fractional_sites": [["Li", 0.0, 0.0, 0.0], ["Li", 0.25, 0.25, 0.25], ["Au", 0.5, 0.5, 0.5], ["Sb", 0.75, 0.75, 0.75]]}, "notes_on_the_results": {"doubts": ["In HSE06 its Fermi surface is small, so a slight shift of its bands or slight doping could change these values greatly.", "Its lattice has imaginary harmonic phonons at 295 K in r²SCAN, PBEsol and RPBE, of up to 3.4i meV. Whether the real crystal keeps this structure wasn't calculated.", "In r²SCAN its bands' parts of the mean Hall coefficient for equal paths nearly cancel, so unequal scattering could change even its sign.", "In HSE06 the Hall tensor's terms change sharply with energy, which our row of energies may not resolve, so at 295 K it may be 10% off or more."]}, "run_times": ["r²SCAN relaxation of the crystal, with a search for lower electronic states, in our DFT code (4 atoms): 38 s on 32 vCPUs (AMD EPYC 9755).", "r²SCAN Fermi sheets at 295 K, with their orbits in a magnetic field, in our DFT code (4 atoms): 89 s on 16 vCPUs (AMD EPYC).", "r²SCAN Fermi sheets at 0 K, with their orbits in a magnetic field, in our DFT code, 2 runs (4 atoms): 16 to 66 s each on 16 vCPUs (AMD EPYC 9755, Intel Xeon).", "PBEsol Fermi sheets at 295 K, with their orbits in a magnetic field, in our DFT code (4 atoms): 40 s on 16 vCPUs (AMD EPYC).", "PBEsol Fermi sheets at 0 K, with their orbits in a magnetic field, in our DFT code (4 atoms): 11 s on 16 vCPUs (AMD EPYC).", "LAK Fermi sheets at 295 K, with their orbits in a magnetic field, in our DFT code (4 atoms): 104 s on 16 vCPUs (Intel Xeon).", "LAK Fermi sheets at 0 K, with their orbits in a magnetic field, in our DFT code (4 atoms): 20 s on 16 vCPUs (AMD EPYC).", "HSE06 Fermi sheets at 295 K, with their orbits in a magnetic field, in our DFT code (4 atoms): 70 s on 16 vCPUs (AMD EPYC).", "HSE06 Fermi sheets at 0 K, with their orbits in a magnetic field, in our DFT code (4 atoms): 18 s on 16 vCPUs (AMD EPYC).", "r²SCAN with spin–orbit coupling Fermi sheets at 295 K, with their orbits in a magnetic field, in our DFT code (4 atoms): 245 s on 16 vCPUs (Intel Xeon).", "r²SCAN with spin–orbit coupling Fermi sheets at 0 K, with their orbits in a magnetic field, in our DFT code (4 atoms): 23 s on 16 vCPUs (Intel Xeon).", "r²SCAN phonons and their Hall coefficient, in our DFT code (4 atoms): 2,634 s on 32 vCPUs (Intel Xeon).", "PBEsol relaxation of the crystal, with a search for lower electronic states, in our DFT code (4 atoms): 30 s on 32 vCPUs (AMD EPYC 9755).", "PBEsol phonons and their Hall coefficient, in our DFT code (4 atoms): 2,640 s on 32 vCPUs (AMD EPYC 9755).", "RPBE relaxation of the crystal, with a search for lower electronic states, in our DFT code (4 atoms): 38 s on 32 vCPUs (Intel Xeon).", "RPBE phonons and their Hall coefficient, in our DFT code (4 atoms): 1,456 s on 32 vCPUs (AMD EPYC).", "r²SCAN Fermi sheets at 295 K, for the sum over their triangles, in our DFT code (4 atoms): 80 s on 16 vCPUs (Intel Xeon).", "PBEsol Fermi sheets at 295 K, for the sum over their triangles, in our DFT code (4 atoms): 83 s on 16 vCPUs (AMD EPYC).", "LAK Fermi sheets at 295 K, for the sum over their triangles, in our DFT code (4 atoms): 90 s on 16 vCPUs (AMD EPYC).", "HSE06 Fermi sheets at 295 K, for the sum over their triangles, in our DFT code (4 atoms): 97 s on 16 vCPUs (Intel Xeon).", "r²SCAN with spin–orbit coupling Fermi sheets at 295 K, for the sum over their triangles, in our DFT code (4 atoms): 114 s on 16 vCPUs (Intel Xeon)."]}